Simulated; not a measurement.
{"formula": "CsAg2SbCl6", "space_group": "R3", "property": "spin–orbit splittings at the band edges", "method": {"name": "r²SCAN with spin–orbit coupling", "program": "dft", "known_error": "In our tests on 11 semiconductors with no atom heavier than tellurium, r²SCAN's split-off energies were typically 5% under the measured ones (in Carrier and Wei, arXiv:cond-mat/0403409), while its gaps are usually too narrow, and its spin splittings have had only one test against measurement (Sakano et al., arXiv:1205.3005)."}, "notes": ["The bands, and so the gap, were made self-consistent with spin–orbit coupling, with no atom moved.", "Coordinates of k are in the reciprocal axes of the conventional cell.", "The remaining notes are on the crystal's structure and ground state.", "r²SCAN+rVV10 puts Cu's and Ag's filled d levels too high, so such a compound's gap is typically 1 to 2 eV too narrow, and can close.", "With spin–orbit coupling a gap in r²SCAN+rVV10 is usually too narrow, so it needn't be nearer the real one than the gap without."], "values": {"r²SCAN_gap_without_the_coupling_eV": 2.99, "r²SCAN_gap_with_the_coupling_eV": 2.8, "valence_top_at": "near k = (0, 0.47, 0.86)", "conduction_bottom_at": "near k = (0, 0, 0.75)", "valence_spin_splitting_meV": 13, "valence_spin_splitting_coefficient_α_eV_Å": 0.22, "conduction_spin_splitting_meV": 14}, "structure": {"cell": {"a": 7.142, "c": 19.058}, "sites": [["Cs", "3a", 0, 0, 0], ["Ag", "3a", 0, 0, 0.2088], ["Ag", "3a", 0, 0, 0.7458], ["Sb", "3a", 0, 0, 0.5496], ["Cl", "9b", 0.0078, 0.3474, 0.4779], ["Cl", "9b", 0.1368, 0.7876, 0.3024]], "relaxed_in": "r²SCAN+rVV10", "starting_structure": "a calculated one from the Alexandria database"}, "ground_state": {"method": "r²SCAN+rVV10", "program": "dft", "energy_above_hull_meV_per_atom": 57, "magnetic_order": "none"}, "notes_on_the_results": {"notes": ["Without the coupling, neither edge is a threefold level that lies clear of the other bands, so no split-off energy is given.", "Spins at the valence edge: the band's two branches lie 13 meV apart. The edge lies 0.054 Å⁻¹ from the zone-boundary point k = (0, 0.5, 1), where time reversal makes them meet, and 3.6 meV higher than the band there. Near that point they part by 2αk, with a linear coefficient α of 0.22 eV Å roughly along [0 3 −2], 0.08 roughly along [1 0 0], and next to nothing at right angles to both. The edge's offset is partly in a direction with less splitting, and parts the levels only as 0.028 Å⁻¹ would at the largest α. The spins mix Rashba's pattern with a radial one. Their component along any one axis makes up at most 90% of their squared length, with each direction of k weighted by its splitting squared. The points that are equivalent to it, or nearly, have other axes, and over them all the share is 52%. Rashba's pattern makes up 40% of the spins' squared length, with the same weights.", "Spins at the conduction edge: the band's two branches lie 14 meV apart, with their spins along [0 0 1]. The edge is a valley away from the k-points at which time reversal makes them meet, so it has no linear coefficient. Of such points the band comes nearest to the edge at the zone-boundary point k = (0, 0, 1.5), 13 meV higher, near which its branches part by 2αk, with α of 0.14 eV Å across [0 0 1] and next to nothing along it."]}, "run_times": {"this_property": ["r²SCAN single point, 2 runs (10 atoms): 10 s (50 k-points) and 16 s (162 k-points) on 4 vCPUs (Intel Xeon).", "r²SCAN single point with band energies, 2 runs (10 atoms, 50 k-points): 12 s (bands at 17 k-points) and 16 s (bands at 41 k-points) on 4 vCPUs (Intel Xeon).", "r²SCAN+SOC single point with band energies (10 atoms, 50 k-points, with a search for the band edges over many further k-points): 30 s on 16 vCPUs (Intel Xeon).", "Together these used 12 vCPU-minutes."]}}